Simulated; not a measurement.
{"formula": "C13H9AgN4O3", "space_group": "Cc", "property": "electric field gradients and quadrupole couplings", "method": {"name": "r²SCAN+rVV10", "program": "dft", "known_error": "In our tests on 74 crystals, 83 quadrupole couplings of various elements lay typically 10% from the measured ones, and within 25% four times in five, though small ones can be far off."}, "notes": ["The gradients are for atoms at rest. Vzz is the tensor's principal value of largest size. A coupling is the size of eQVzz/h, for the isotope's tabulated quadrupole moment Q (Stone, IAEA, INDC(NDS)-0833, 2021). A site's number counts its element's sites in the structure's order.", "Our tests had no ²H, and no ¹⁴N in a molecule. Where water or a CH₃, NH₃ or NH₄ group turns, a measured coupling is an average, and can be far smaller.", "The remaining notes are on the crystal's structure and ground state.", "r²SCAN+rVV10 puts Cu's and Ag's filled d levels too high, so such a compound's gap is typically 0.6 to 1.1 eV too narrow, and can close."], "caution": "Some of these results are doubtful; see the notes after them.", "structure": {"cell": {"a": 13.882, "b": 12.588, "c": 6.883, "beta": 103.44}, "sites": [["Ag", "4a", 0.0007, 0.1819, 0.0146], ["C", "4a", 0.0655, 0.0633, 0.6009], ["C", "4a", 0.1273, 0.1512, 0.6168], ["C", "4a", 0.135, 0.4221, 0.9978], ["C", "4a", 0.1658, 0.4742, 0.519], ["C", "4a", 0.1972, 0.0526, 0.139], ["C", "4a", 0.1992, 0.3405, 0.0894], ["C", "4a", 0.2281, 0.1345, 0.6415], ["C", "4a", 0.2311, 0.1636, 0.1562], ["C", "4a", 0.2615, 0.4487, 0.6303], ["C", "4a", 0.264, 0.0312, 0.6521], ["C", "4a", 0.2963, 0.3667, 0.202], ["C", "4a", 0.327, 0.1898, 0.27], ["C", "4a", 0.326, 0.4735, 0.22], ["O", "4a", 0.4138, 0.2821, 0.868], ["O", "4a", 0.4452, 0.1247, 0.999], ["O", "4a", 0.4785, 0.1603, 0.7131], ["N", "4a", 0.0989, 0.0364, 0.1118], ["N", "4a", 0.1682, 0.2381, 0.0718], ["N", "4a", 0.3578, 0.2885, 0.2962], ["N", "4a", 0.4455, 0.1891, 0.8622], ["H", "4a", 0.0618, 0.4011, 0.9112], ["H", "4a", 0.0962, 0.2303, 0.6124], ["H", "4a", 0.1158, 0.4127, 0.4463], ["H", "4a", 0.2785, 0.2009, 0.6531], ["H", "4a", 0.286, 0.3669, 0.6475], ["H", "4a", 0.3422, 0.0162, 0.6669], ["H", "4a", 0.376, 0.1285, 0.3475], ["H", "4a", 0.3995, 0.493, 0.3075], ["H", "4a", 0.4863, 0.4258, 0.0788]], "relaxed_in": "r²SCAN+rVV10", "starting_structure": "a measured one from the Crystallography Open Database"}, "values": {"sites": {"Ag": {"Vzz_1e21_V_per_m2": -12.5, "asymmetry": 0.87}, "C1": {"Vzz_1e21_V_per_m2": 3.18, "asymmetry": 0.77}, "C2": {"Vzz_1e21_V_per_m2": 3.2, "asymmetry": 0.09}, "C3": {"Vzz_1e21_V_per_m2": 2.94, "asymmetry": 0.39}, "C4": {"Vzz_1e21_V_per_m2": 3.45, "asymmetry": 0.14}, "C5": {"Vzz_1e21_V_per_m2": 2.27, "asymmetry": 0.84}, "C6": {"Vzz_1e21_V_per_m2": -2.4, "asymmetry": 0.88}, "C7": {"Vzz_1e21_V_per_m2": 3.77, "asymmetry": 0.04}, "C8": {"Vzz_1e21_V_per_m2": 2.41, "asymmetry": 0.49}, "C9": {"Vzz_1e21_V_per_m2": 3.47, "asymmetry": 0.05}, "C10": {"Vzz_1e21_V_per_m2": 3.14, "asymmetry": 0.16}, "C11": {"Vzz_1e21_V_per_m2": -2.46, "asymmetry": 0.8}, "C12": {"Vzz_1e21_V_per_m2": 3.17, "asymmetry": 0.57}, "C13": {"Vzz_1e21_V_per_m2": 2.52, "asymmetry": 0.44}, "O1": {"Vzz_1e21_V_per_m2": 21.5, "asymmetry": 0.85, "isotope": "17O", "quadrupole_coupling_size_MHz": 13.3, "highest_NQR_line_MHz": 3.61}, "O2": {"Vzz_1e21_V_per_m2": 21.2, "asymmetry": 0.99, "isotope": "17O", "quadrupole_coupling_size_MHz": 13.1, "highest_NQR_line_MHz": 3.47}, "O3": {"Vzz_1e21_V_per_m2": 21.6, "asymmetry": 0.73, "isotope": "17O", "quadrupole_coupling_size_MHz": 13.4, "highest_NQR_line_MHz": 3.7}, "N1": {"Vzz_1e21_V_per_m2": -7.42, "asymmetry": 0.18, "Vzz_axis": "at 57° to its shortest bond (to C)", "isotope": "14N", "quadrupole_coupling_size_MHz": 3.67, "highest_NQR_line_MHz": 2.91}, "N2": {"Vzz_1e21_V_per_m2": -8.49, "asymmetry": 0.36, "Vzz_axis": "at 57° to its shortest bond (to C)", "isotope": "14N", "quadrupole_coupling_size_MHz": 4.19, "highest_NQR_line_MHz": 3.52}, "N3": {"Vzz_1e21_V_per_m2": -6.97, "asymmetry": 0.31, "Vzz_axis": "at 55° to its shortest bond (to C)", "isotope": "14N", "quadrupole_coupling_size_MHz": 3.45, "highest_NQR_line_MHz": 2.86}, "N4": {"Vzz_1e21_V_per_m2": 0.32, "asymmetry": 0.65, "Vzz_axis": "at 76° to its shortest bond (to O)", "isotope": "14N", "quadrupole_coupling_size_MHz": 0.159, "highest_NQR_line_MHz": 0.145}, "H1": {"Vzz_1e21_V_per_m2": 2.87, "asymmetry": 0.06, "isotope": "2H", "quadrupole_coupling_size_MHz": 0.198, "highest_NQR_line_MHz": 0.152}, "H2": {"Vzz_1e21_V_per_m2": 2.87, "asymmetry": 0.05, "isotope": "2H", "quadrupole_coupling_size_MHz": 0.198, "highest_NQR_line_MHz": 0.151}, "H3": {"Vzz_1e21_V_per_m2": 2.83, "asymmetry": 0.05, "isotope": "2H", "quadrupole_coupling_size_MHz": 0.196, "highest_NQR_line_MHz": 0.15}, "H4": {"Vzz_1e21_V_per_m2": 2.84, "asymmetry": 0.06, "isotope": "2H", "quadrupole_coupling_size_MHz": 0.196, "highest_NQR_line_MHz": 0.15}, "H5": {"Vzz_1e21_V_per_m2": 2.88, "asymmetry": 0.04, "isotope": "2H", "quadrupole_coupling_size_MHz": 0.199, "highest_NQR_line_MHz": 0.152}, "H6": {"Vzz_1e21_V_per_m2": 2.77, "asymmetry": 0.07, "isotope": "2H", "quadrupole_coupling_size_MHz": 0.192, "highest_NQR_line_MHz": 0.147}, "H7": {"Vzz_1e21_V_per_m2": 2.77, "asymmetry": 0.09, "isotope": "2H", "quadrupole_coupling_size_MHz": 0.191, "highest_NQR_line_MHz": 0.148}, "H8": {"Vzz_1e21_V_per_m2": 2.87, "asymmetry": 0.05, "isotope": "2H", "quadrupole_coupling_size_MHz": 0.198, "highest_NQR_line_MHz": 0.151}, "H9": {"Vzz_1e21_V_per_m2": 2.79, "asymmetry": 0.06, "isotope": "2H", "quadrupole_coupling_size_MHz": 0.193, "highest_NQR_line_MHz": 0.148}}}, "ground_state": {"method": "r²SCAN+rVV10", "program": "dft", "energy_above_hull_meV_per_atom": 376, "magnetic_order": "none"}, "notes_on_the_results": {"notes": ["By Löwdin's projections, N1's p orbital along the axis of Vzz holds 1.57 electrons, and the two across it 1.18 each on average; N2's p orbital along the axis of Vzz holds 1.59 electrons, and the two across it 1.15 each on average; N3's p orbital along the axis of Vzz holds 1.56 electrons, and the two across it 1.17 each on average. These counts move charge from anions to cations, so they compare only between sites with like neighbours, and to about 0.03 electron. In our tests such counts followed large changes of a gradient, but not always those of about 10%.", "Where the asymmetry is near 1, Vzz's sign and axis say little.", "The remaining notes are on the crystal's structure and ground state.", "The crystal's relaxation moved far from the starting structure.", "Its volume ends 9% smaller than in the measured structure from which it began. The calculation leaves out thermal and zero-point expansion."]}, "run_times": {"this_property": ["r²SCAN+rVV10 single point with electric field gradients (60 atoms, 75 k-points): 35 s on 16 vCPUs (AMD EPYC).", "r²SCAN+rVV10 single point (60 atoms, 75 k-points): 54 s on 16 vCPUs (AMD EPYC).", "Together these used 24 vCPU-minutes."]}}